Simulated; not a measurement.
{"formula": "Mn15Si26", "space_group": "I-42d", "property": "relaxed structure and ground state", "method": {"name": "LDA", "program": "dft", "in_general": "The crystal is relaxed with density functional theory in a plane-wave PAW code, using LDA, the local density approximation, with spin. DFT starts from a learned potential's guess (PET-MAD or PET-OMat) where that lies near the starting structure, and from the starting structure too where the guess goes far. A few collinear magnetic orders are tried wherever a moment survives, and the relaxation keeps the starting symmetry unless such an order lowers it. All this is at 0 K, for perfectly ordered crystals, without zero-point energy, spin–orbit coupling, a Hubbard U or long-range dispersion forces.", "caveats": ["Its PAW files were made for PBE, and in tests two programs' LDA formation energies typically differed by 0.01 eV per atom, and by 0.02 in oxides."]}, "values": {"volume_Å3_per_atom": 11.38, "density_g_per_cm3": 5.53, "formation_energy_eV_per_atom": -0.52, "band_gap_eV": 0.0, "magnetic_order": "none"}, "structure": {"cell": {"a": 5.399, "c": 64.007}, "sites": [["Mn", "4a", 0, 0, 0], ["Mn", "8c", 0, 0, 0.0662], ["Mn", "8c", 0, 0, 0.1336], ["Mn", "8c", 0, 0, 0.1989], ["Mn", "8c", 0, 0, 0.2673], ["Mn", "8c", 0, 0, 0.3319], ["Mn", "8c", 0, 0, 0.4011], ["Mn", "8c", 0, 0, 0.4653], ["Si", "8d", 0.3459, 0.25, 0.125], ["Si", "16e", 0.1555, 0.6977, 0.2197], ["Si", "16e", 0.1543, 0.2123, 0.8955], ["Si", "16e", 0.154, 0.7301, 0.4896], ["Si", "16e", 0.1642, 0.1695, 0.4329], ["Si", "16e", 0.1575, 0.186, 0.1646], ["Si", "16e", 0.1604, 0.6766, 0.9512]], "relaxed_in": "LDA", "starting_structure": "a measured one from the Crystallography Open Database", "before_relaxation": {"space_group": "I-42d", "cell": {"a": 5.531, "c": 65.311}, "sites": [["Mn", "4a", 0, 0, 0], ["Mn", "8c", 0, 0, 0.0653], ["Mn", "8c", 0, 0, 0.133], ["Mn", "8c", 0, 0, 0.1996], ["Mn", "8c", 0, 0, 0.2669], ["Mn", "8c", 0, 0, 0.3326], ["Mn", "8c", 0, 0, 0.4013], ["Mn", "8c", 0, 0, 0.4644], ["Si", "8d", 0.3479, 0.25, 0.125], ["Si", "16e", 0.1485, 0.6811, 0.2189], ["Si", "16e", 0.1523, 0.2256, 0.8937], ["Si", "16e", 0.1555, 0.7161, 0.4881], ["Si", "16e", 0.1566, 0.1657, 0.432], ["Si", "16e", 0.1591, 0.1878, 0.1652], ["Si", "16e", 0.1642, 0.6833, 0.952]]}}, "measured": ["The calculation began from the structure of COD 2310427 (Knott et al., Acta Crystallographica, 1967)."], "notes_on_the_results": {"notes": ["Relaxed Mn₁₅Si₂₆: space group I-42d, 82 atoms in the primitive cell, 11.38 Å³ per atom, 5.53 g/cm³", "Neighbours: Mn1, Mn3, Mn5, Mn7 and Mn8 have 8 Si at 2.26 to 2.49 Å and 4 Mn at 2.90 to 2.92 Å. Mn2 has 10 Si (4 at 2.24 to 2.26 and 6 at 2.54 to 2.83 Å) and 4 Mn (2 at 2.87 and 2 at 2.88 Å). Mn4 and Mn6 have 8 Si at 2.24 to 2.56 Å and 4 Mn at 2.87 to 2.91 Å. Si1 has 4 Mn (2 at 2.30 and 2 at 2.37 Å) and 6 Si (2 at 2.65, 2 at 2.76 and 2 at 2.77 Å). Si2 has 5 Mn at 2.27 to 2.67 Å and 4 Si at 2.44 to 2.72 Å. Si3 has 5 Mn (4 at 2.28 to 2.45 and 1 at 2.83 Å) and 7 Si at 2.50 to 2.83 Å. Si4 has 4 Mn at 2.29 to 2.41 Å and 4 Si (1 at 2.57, 1 at 2.70 and 2 at 2.72 Å). Si5 and Si7 have 5 Mn at 2.24 to 2.54 Å and 5 Si at 2.40 to 2.70 Å. Si6 has 5 Mn at 2.26 to 2.56 Å and 7 Si at 2.41 to 2.89 Å.", "Formation energy: −0.520 eV per atom, from α-Mn (space group I-43m) and Si (space group Fd-3m).", "Magnetism: no moments. No lower state came from starting with parallel or opposed spins.", "Band gap (LDA): none, so it is a metal. Its Fermi level lies about 0.1 eV below a gap of about 0.8 eV, with 2 holes between them for every 82 atoms. The density of states at the Fermi level, averaged over about 0.1 eV, is 0.45 per eV per atom."]}, "run_times": {"this_calculation": ["The learned potential PET-OMat, first guess at the structure, which DFT may not use (82 atoms): 13 s on 4 vCPUs (AMD EPYC).", "LDA single point, 22 runs (82 atoms): from 64 s to 5.5 min (both of those: 49 k-points, spin-polarised, light settings) on 16 vCPUs, summing to 56 min.", "LDA relaxation (82 atoms, 49 k-points, 6 steps): 77 s on 16 vCPUs (Intel Xeon).", "LDA single point with band energies (82 atoms, 81 k-points, bands at 55 k-points): 7.0 min on 16 vCPUs (Intel Xeon).", "Together these used 17 vCPU-hours."]}}